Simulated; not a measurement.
{"material": "amorphous Y₀.₇Pr₀.₃O₁.₅ on monolayer MoS₂", "family": "amorphous insulators on monolayer channels", "design": {"channel": "MoS2", "host": "Y", "guest": "Pr", "share": 0.3, "nitrogen": 0}, "what": "one periodic stack of partly crystallised Y₀.₇Pr₀.₃O₁.₅ and monolayer MoS₂, with two interfaces", "formula": "Mo12Pr12Y28H8O64S24", "method": "A stack is periodic, with one perfect trigonal prismatic sheet of 12 formula units between the two faces of a film of the insulator. The film was melted and quenched alone by the learned potential PET-MAD, with every mass set to 25 u, and four hydrogens on each face, which extra anions balance (two H₂O in an oxide). Restraints kept it within 21 Å, the anions apart, and each hydrogen on an anion near its face. That potential, with D3's dispersion, laid the sheet on the film and set the stack's height. Then r²SCAN+rVV10 relaxed its atoms for up to about eight steps at Γ, and r²SCAN at one other k-point lined up the sheet and the film's middle by the potentials at their atoms. The insulator's edges are medians over 6 cells of the glass alone, which PET-MAD quenched and r²SCAN relaxed. They are from PBE0 with 1/ε∞ of exact exchange, in one snapshot of PET-MAD's zero-point and 300 K vibrations. The sheet is cut from the 2H crystal, as r²SCAN+rVV10 relaxes that. Its edges are the free sheet's in HSE06, each moved as spin–orbit coupling moves r²SCAN's. The code is our DFT code, but for the crystal, the spin–orbit shifts and the glass's ε∞, which are VASP's.", "check_against_measurements": {"summary": "This method failed its check, against 20 barriers for holes by photoemission on MoS₂ and WS₂ of one or more layers. A change of insulator was 1.31 eV off (root mean square), where 0.5 was allowed and predicting no change gives 1.28. The values were 1.0 eV off, and the worst, one each of TiO₂ and ZnO, 2.5 eV. Three changes of channel on silica were 0.95 eV off, against 0.57. Six conduction edges by internal photoemission were from 0.4 eV too low to 1.4 eV too high. These figures are from before hydrogen was tethered to the anions in the melt. The channel's gap, which the barrier for electrons subtracts, is unchecked, as are the density, the permittivity and the bonds.", "properties": {}}, "known_limit": "Where our DFT code holds a lanthanide's 4f shell in the core, it uses pslibrary's PAW files with an added f projector. That projector was set by agreement with VASP, so a repeat in VASP isn't wholly independent.", "caveats": ["The barriers rest on the dipoles of the film's faces, which the potential and the assumed amount of hydrogen set, and the standard errors leave that out. The potential feels no long-range field, and nothing keeps a film unpolarised. So a stack's barriers are for the film's middle, between faces whose own can differ by 2 eV. An insulator that is grown on a sheet may meet it quite differently, and its screening of the sheet's gap isn't included.", "A stack has a gap if r²SCAN gives it over 0.3 eV at its one k-point. The others are averaged in, and the mean is unsound if they are the majority.", "The learned potential treated Pr as La. DFT has Pr with its 4f shell in the core, so the edges leave out any 4f levels.", "By our own rule, a cell is partly crystallised if its cations' strongest Bragg peak is over half a perfect crystal's. Glassy ones have 0.15 to 0.4 of it, and some lie between.", "The hybrid's gaps of these glasses can miss those of real films by about 2 eV either way. Silica's is 9.9 eV against a measured 8.9 (Afanas'ev and Stesmans, 2000).", "The quick quench leaves defects in some films, such as molecules of water, or silicon with under four anions."], "caution": "Some of these results are doubtful; see the notes after them.", "this_stack": {"electron_barrier_ev": 3.685, "hole_barrier_ev": -0.326, "r2scan_gap_at_one_k_point_ev": 0.815}, "mean_of_all_stacks": {"electron_barrier_ev": 3.419, "hole_barrier_ev": -0.062, "percent_with_a_gap": 100.0}, "partly_crystallised": true, "strongest_bragg_peak_of_the_cations": 0.552, "closest_pair_across_without_hydrogen": {"atoms": "S–O", "angstrom": 2.91}, "hydrogens_on_no_anion": 0, "oxygens_with_two_or_more_hydrogens": 0, "quench_ps": 15.0, "structure_from_learned_potential": {"lattice_angstrom": [[11.0, 0.0, 0.0], [-5.5, 9.526, 0.0], [0.0, 0.0, 22.914]], "sites_fractional": [["Mo", 0.1643, 0.6885, 0.0831], ["S", 0.8309, 0.3551, 0.0159], ["S", 0.8286, 0.3522, 0.1504], ["Mo", 0.3311, 0.021, 0.0831], ["S", 0.9968, 0.6889, 0.0158], ["S", 0.9985, 0.6901, 0.151], ["Mo", 0.1631, 0.1872, 0.084], ["S", 0.8312, 0.8567, 0.0167], ["S", 0.832, 0.856, 0.1517], ["Mo", 0.3313, 0.5232, 0.0835], ["S", 0.9963, 0.1896, 0.0169], ["S", 0.998, 0.1895, 0.1524], ["Mo", 0.4969, 0.8533, 0.0829], ["S", 0.1643, 0.5221, 0.0156], ["S", 0.1651, 0.5233, 0.1515], ["Mo", 0.499, 0.3556, 0.0839], ["S", 0.164, 0.0212, 0.0162], ["S", 0.1643, 0.0208, 0.1517], ["Mo", 0.6632, 0.6879, 0.0843], ["S", 0.3308, 0.3543, 0.0168], ["S", 0.3309, 0.3552, 0.1511], ["Mo", 0.8306, 0.0229, 0.0842], ["S", 0.4978, 0.6873, 0.0155], ["S", 0.4963, 0.6882, 0.1516], ["Mo", 0.6634, 0.1868, 0.0833], ["S", 0.3308, 0.8543, 0.0147], ["S", 0.3309, 0.8546, 0.1504], ["Mo", 0.8305, 0.5217, 0.0838], ["S", 0.4993, 0.1899, 0.0159], ["S", 0.497, 0.188, 0.151], ["Mo", 0.9981, 0.8551, 0.0838], ["S", 0.6641, 0.5216, 0.0162], ["S", 0.6644, 0.5223, 0.1522], ["Mo", 0.9978, 0.3559, 0.084], ["S", 0.6644, 0.0212, 0.0155], ["S", 0.6624, 0.0197, 0.1511], ["O", 0.3791, 0.1259, 0.8809], ["O", 0.3927, 0.4124, 0.3119], ["O", 0.5002, 0.7163, 0.8647], ["O", 0.3831, 0.1678, 0.6988], ["Y", 0.5224, 0.399, 0.3946], ["O", 0.1715, 0.1336, 0.2836], ["O", 0.2653, 0.8769, 0.7018], ["O", 0.4508, 0.5495, 0.4258], ["O", 0.5891, 0.8508, 0.3841], ["Y", 0.5859, 0.153, 0.5247], ["Y", 0.4608, 0.6358, 0.3337], ["O", 0.919, 0.199, 0.3286], ["Y", 0.3152, 0.0341, 0.7797], ["Y", 0.0399, 0.2905, 0.5757], ["O", 0.9866, 0.7584, 0.3246], ["O", 0.9866, 0.2384, 0.7716], ["Pr", 0.1978, 0.7958, 0.4908], ["O", 0.9882, 0.3383, 0.4874], ["Pr", 0.3523, 0.3576, 0.7144], ["Y", 0.3292, 0.0253, 0.6289], ["O", 0.8984, 0.4903, 0.692], ["O", 0.6366, 0.0795, 0.2934], ["Y", 0.7733, 0.6004, 0.2907], ["Y", 0.3028, 0.3039, 0.8813], ["Y", 0.933, 0.5631, 0.5994], ["Y", 0.8882, 0.7541, 0.4218], ["Y", 0.6274, 0.3083, 0.8542], ["O", 0.6597, 0.949, 0.7349], ["Pr", 0.3877, 0.7657, 0.7223], ["Y", 0.1483, 0.2951, 0.3267], ["O", 0.7597, 0.3718, 0.5673], ["O", 0.1149, 0.537, 0.5945], ["O", 0.5519, 0.0882, 0.6232], ["O", 0.6118, 0.367, 0.4734], ["O", 0.1442, 0.9164, 0.5706], ["O", 0.5287, 0.438, 0.8755], ["O", 0.335, 0.9962, 0.2834], ["Pr", 0.4695, 0.994, 0.3802], ["Y", 0.6882, 0.9965, 0.6249], ["Pr", 0.9039, 0.0024, 0.7395], ["Y", 0.2458, 0.6386, 0.8529], ["O", 0.8813, 0.2086, 0.6488], ["O", 0.3774, 0.8618, 0.8153], ["O", 0.6606, 0.7195, 0.2765], ["O", 0.2025, 0.3909, 0.6555], ["Pr", 0.9564, 0.6614, 0.7672], ["O", 0.6783, 0.0057, 0.5263], ["O", 0.7983, 0.6996, 0.8866], ["O", 0.9161, 0.952, 0.3719], ["Pr", 0.003, 0.9229, 0.883], ["O", 0.6304, 0.3655, 0.3068], ["O", 0.1893, 0.4258, 0.8747], ["Y", 0.4016, 0.2308, 0.2772], ["Y", 0.973, 0.2342, 0.8648], ["O", 0.1634, 0.5849, 0.7653], ["O", 0.1032, 0.9349, 0.4472], ["O", 0.5001, 0.7667, 0.6373], ["O", 0.9296, 0.4968, 0.3827], ["O", 0.334, 0.6749, 0.5008], ["O", 0.7269, 0.4721, 0.7897], ["Y", 0.6592, 0.6841, 0.6661], ["Y", 0.1177, 0.643, 0.3296], ["Y", 0.1459, 0.9785, 0.3507], ["Pr", 0.7757, 0.9514, 0.302], ["Y", 0.5915, 0.4464, 0.5618], ["O", 0.0914, 0.1435, 0.9085], ["O", 0.5616, 0.16, 0.7829], ["O", 0.5709, 0.4444, 0.6609], ["Pr", 0.6238, 0.9925, 0.8301], ["O", 0.0733, 0.914, 0.7914], ["O", 0.3801, 0.1632, 0.3711], ["O", 0.0625, 0.6735, 0.8694], ["O", 0.7646, 0.2185, 0.8765], ["O", 0.1572, 0.2429, 0.4167], ["O", 0.236, 0.8161, 0.3893], ["Pr", 0.2379, 0.1484, 0.4967], ["O", 0.7141, 0.1986, 0.4211], ["O", 0.849, 0.9938, 0.8405], ["O", 0.4218, 0.2151, 0.5646], ["O", 0.0113, 0.0965, 0.5343], ["Y", 0.8433, 0.4187, 0.4668], ["Y", 0.3363, 0.577, 0.5861], ["O", 0.7045, 0.6011, 0.3767], ["Y", 0.7957, 0.3034, 0.3305], ["O", 0.3437, 0.728, 0.2845], ["O", 0.2787, 0.2238, 0.7961], ["Y", 0.6281, 0.6166, 0.8155], ["O", 0.402, 0.0073, 0.4795], ["O", 0.5463, 0.6161, 0.5562], ["Pr", 0.8789, 0.0913, 0.4474], ["O", 0.4873, 0.5966, 0.7418], ["O", 0.8029, 0.6579, 0.6044], ["O", 0.9314, 0.4975, 0.2677], ["O", 0.8284, 0.9078, 0.6406], ["O", 0.9438, 0.6441, 0.4981], ["O", 0.2548, 0.3753, 0.5345], ["O", 0.2121, 0.5137, 0.3582], ["O", 0.7945, 0.7422, 0.7468], ["Y", 0.9221, 0.8691, 0.5623], ["Y", 0.5662, 0.753, 0.4794], ["Y", 0.2221, 0.4605, 0.452], ["Y", 0.0348, 0.396, 0.7068], ["O", 0.7951, 0.8344, 0.4829], ["Pr", 0.6499, 0.292, 0.6945], ["H", 0.9416, 0.4813, 0.2273], ["H", 0.5706, 0.0626, 0.2625], ["H", 0.3053, 0.9348, 0.2502], ["H", 0.3838, 0.7892, 0.2517], ["H", 0.5187, 0.702, 0.9046], ["H", 0.9968, 0.6315, 0.9009], ["H", 0.3739, 0.0678, 0.9131], ["H", 0.7513, 0.6342, 0.9179]]}, "structure_after_r2scan": {"lattice_angstrom": [[11.0, 0.0, 0.0], [-5.5, 9.526, 0.0], [0.0, 0.0, 22.914]], "sites_fractional": [["Mo", 0.1437, 0.6878, 0.0836], ["S", 0.8101, 0.3553, 0.0147], ["S", 0.8088, 0.3517, 0.1506], ["Mo", 0.31, 0.0212, 0.0834], ["S", 0.9768, 0.6876, 0.0155], ["S", 0.9774, 0.6895, 0.1518], ["Mo", 0.1435, 0.1873, 0.0832], ["S", 0.8109, 0.8567, 0.0155], ["S", 0.812, 0.8572, 0.152], ["Mo", 0.3112, 0.5221, 0.0835], ["S", 0.978, 0.1894, 0.0148], ["S", 0.9784, 0.1891, 0.1517], ["Mo", 0.478, 0.8542, 0.0831], ["S", 0.1449, 0.5228, 0.015], ["S", 0.1443, 0.5214, 0.1517], ["Mo", 0.4783, 0.3561, 0.0844], ["S", 0.1444, 0.021, 0.0151], ["S", 0.1437, 0.0213, 0.1519], ["Mo", 0.6449, 0.6893, 0.0842], ["S", 0.3115, 0.3548, 0.0158], ["S", 0.3094, 0.3541, 0.152], ["Mo", 0.8115, 0.0232, 0.0832], ["S", 0.4783, 0.6876, 0.0153], ["S", 0.4782, 0.6883, 0.1522], ["Mo", 0.644, 0.1872, 0.0829], ["S", 0.3105, 0.8543, 0.0149], ["S", 0.3106, 0.8545, 0.1508], ["Mo", 0.8103, 0.5213, 0.084], ["S", 0.478, 0.1899, 0.0158], ["S", 0.4774, 0.1874, 0.1517], ["Mo", 0.9778, 0.8558, 0.0834], ["S", 0.6442, 0.5221, 0.0163], ["S", 0.6453, 0.5234, 0.153], ["Mo", 0.9776, 0.3551, 0.083], ["S", 0.6441, 0.0212, 0.0144], ["S", 0.6441, 0.0207, 0.1513], ["O", 0.393, 0.129, 0.8801], ["O", 0.3947, 0.4102, 0.3104], ["O", 0.5145, 0.7298, 0.8644], ["O", 0.3957, 0.1683, 0.6976], ["Y", 0.5278, 0.4025, 0.395], ["O", 0.1786, 0.1308, 0.2827], ["O", 0.2732, 0.8765, 0.7015], ["O", 0.4502, 0.5481, 0.4232], ["O", 0.586, 0.8477, 0.3819], ["Y", 0.5926, 0.1526, 0.525], ["Y", 0.4534, 0.6287, 0.3312], ["O", 0.9223, 0.2023, 0.3148], ["Y", 0.3283, 0.0387, 0.7785], ["Y", 0.0474, 0.2869, 0.5772], ["O", 0.9902, 0.7573, 0.3257], ["O", 0.9999, 0.2418, 0.772], ["Pr", 0.2039, 0.7942, 0.4908], ["O", 0.9921, 0.3357, 0.4895], ["Pr", 0.3672, 0.3612, 0.7134], ["Y", 0.3367, 0.0238, 0.6282], ["O", 0.9051, 0.4895, 0.6923], ["O", 0.6323, 0.0784, 0.294], ["Y", 0.7764, 0.6031, 0.2913], ["Y", 0.3152, 0.3087, 0.8807], ["Y", 0.9386, 0.5592, 0.5995], ["Y", 0.8922, 0.7525, 0.4229], ["Y", 0.6432, 0.3139, 0.8534], ["O", 0.6671, 0.9467, 0.7338], ["Pr", 0.401, 0.7682, 0.7227], ["Y", 0.1464, 0.2874, 0.3266], ["O", 0.762, 0.3683, 0.5693], ["O", 0.1195, 0.5305, 0.5984], ["O", 0.5595, 0.0847, 0.6227], ["O", 0.6209, 0.37, 0.4724], ["O", 0.153, 0.9172, 0.5694], ["O", 0.5431, 0.4431, 0.88], ["O", 0.3457, 0.9941, 0.2853], ["Pr", 0.4724, 0.9965, 0.3829], ["Y", 0.6958, 0.9922, 0.6241], ["Pr", 0.913, 0.0046, 0.7384], ["Y", 0.2571, 0.6453, 0.852], ["O", 0.8866, 0.2072, 0.6501], ["O", 0.3877, 0.8675, 0.8151], ["O", 0.6605, 0.7187, 0.2723], ["O", 0.2111, 0.3845, 0.6557], ["Pr", 0.9737, 0.6696, 0.7642], ["O", 0.6865, 0.0067, 0.5262], ["O", 0.7983, 0.7141, 0.8976], ["O", 0.921, 0.9559, 0.3733], ["Pr", 0.0062, 0.9234, 0.8791], ["O", 0.6346, 0.3683, 0.3071], ["O", 0.1995, 0.4324, 0.8779], ["Y", 0.407, 0.2287, 0.2797], ["Y", 0.9838, 0.2361, 0.8646], ["O", 0.1776, 0.5884, 0.7649], ["O", 0.1051, 0.9303, 0.4471], ["O", 0.5107, 0.7621, 0.6374], ["O", 0.9282, 0.4928, 0.3819], ["O", 0.3361, 0.671, 0.5015], ["O", 0.7589, 0.4961, 0.8008], ["Y", 0.6708, 0.6842, 0.6683], ["Y", 0.1177, 0.6383, 0.3304], ["Y", 0.1465, 0.9771, 0.3519], ["Pr", 0.7648, 0.9481, 0.3085], ["Y", 0.5969, 0.4457, 0.5617], ["O", 0.1035, 0.147, 0.9105], ["O", 0.5817, 0.1693, 0.781], ["O", 0.5818, 0.4456, 0.6611], ["Pr", 0.6352, 0.9972, 0.8278], ["O", 0.0844, 0.9258, 0.7879], ["O", 0.3837, 0.1653, 0.3729], ["O", 0.0756, 0.6908, 0.8676], ["O", 0.7747, 0.2195, 0.8794], ["O", 0.1578, 0.2384, 0.417], ["O", 0.2407, 0.8099, 0.3895], ["Pr", 0.2429, 0.1452, 0.4971], ["O", 0.7208, 0.1935, 0.4204], ["O", 0.8577, 0.9963, 0.8406], ["O", 0.4316, 0.2148, 0.5647], ["O", 0.018, 0.0932, 0.5357], ["Y", 0.8488, 0.4156, 0.4665], ["Y", 0.3429, 0.574, 0.5861], ["O", 0.7062, 0.6069, 0.3758], ["Y", 0.7969, 0.3004, 0.3293], ["O", 0.3307, 0.7103, 0.2769], ["O", 0.2982, 0.2326, 0.7964], ["Y", 0.6445, 0.6242, 0.818], ["O", 0.4068, 0.0089, 0.4803], ["O", 0.5491, 0.6118, 0.5526], ["Pr", 0.8825, 0.0864, 0.4526], ["O", 0.499, 0.5956, 0.7449], ["O", 0.8105, 0.6567, 0.6045], ["O", 0.93, 0.5001, 0.2661], ["O", 0.8392, 0.908, 0.6412], ["O", 0.9515, 0.6412, 0.4985], ["O", 0.2606, 0.3726, 0.5338], ["O", 0.211, 0.5066, 0.3572], ["O", 0.806, 0.7467, 0.7486], ["Y", 0.9298, 0.8662, 0.5623], ["Y", 0.5674, 0.7468, 0.4776], ["Y", 0.2228, 0.4556, 0.4522], ["Y", 0.0453, 0.3979, 0.7061], ["O", 0.7979, 0.8324, 0.4836], ["Pr", 0.6588, 0.2855, 0.6881], ["H", 0.947, 0.478, 0.2275], ["H", 0.5495, 0.0497, 0.2703], ["H", 0.3091, 0.9193, 0.257], ["H", 0.3801, 0.7826, 0.2484], ["H", 0.5387, 0.7161, 0.9034], ["H", 0.998, 0.632, 0.8929], ["H", 0.3887, 0.0639, 0.9092], ["H", 0.7428, 0.6301, 0.9203]]}, "definitions": "The barrier for holes is the channel's valence edge less the insulator's, and that for electrons is the insulator's conduction edge less the channel's. By our own rule, the glass's valence edge passes over one filled level for every 20 anions, which in oxides usually puts it 0.2 to 0.7 eV under the highest, and with nitrogen can put it further. Its conduction edge passes over up to as many empty levels that are spread over fewer than ten atoms.", "notes_on_the_results": {"caveats": ["Half or more of this design's stacks partly crystallised, so its mean barriers aren't those of a wholly amorphous insulator."]}, "run_times": ["r²SCAN and HSE06 on the channel in our DFT code, 2 runs (3 to 12 atoms): 8 to 30 s each on 16 vCPUs (AMD EPYC, Intel Xeon).", "melt, quench and vibrations of the glass with PET-MAD, 6 runs (100 atoms): 1,886 to 2,289 s each on 4 vCPUs (AMD EPYC).", "r²SCAN relaxation of the glass in our DFT code, 6 runs (100 atoms): 121 to 597 s each on 16 vCPUs (AMD EPYC, Intel Xeon).", "levels of the glass in our DFT code, once with HSE06 and twice with dielectric-dependent PBE0, 6 runs (100 atoms): 239 to 420 s each on 16 vCPUs (AMD EPYC, Intel Xeon).", "melt and quench of the film with PET-MAD, 16 runs (112 atoms): 1,310 to 2,266 s each on 4 vCPUs (AMD EPYC).", "relaxation of the sheet on the film with PET-MAD and D3, 16 runs (148 atoms): 244 to 1,147 s each on 4 vCPUs (AMD EPYC, Intel Xeon).", "r²SCAN+rVV10 relaxation of the stack in our DFT code, 16 runs (148 atoms): 97 to 391 s each on 16 vCPUs (AMD EPYC, Intel Xeon)."]}